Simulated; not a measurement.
{"material": "ScZn₁₂ on 6H-SiC(0001)", "family": "contacts to silicon carbide", "design": {"semiconductor": "6H-SiC", "face": "(0001)", "contact": "ScZn12"}, "name": "ScZn₁₂ on 6H-SiC(0001)", "semiconductor": "6H-SiC", "semiconductor_face": "(0001)", "contact": "ScZn12", "contact_structure": "relaxed from COD 1527690", "contact_space_group": "I4/mmm", "spin": "none, so any magnetic order is left out", "terminating_element": null, "segregated_element": null, "method": "Periodic cells of alternating semiconductor and contact, each with two interfaces and its own orientation of the contact, which takes the strain. The learned potential PET-MAD chose each cell's endings and arrangement. Our DFT code then relaxed all but the semiconductor's middle in r²SCAN (PAW, 480 eV). A barrier joins r²SCAN's Fermi level to the bulk's HSE06 band edges through the electrostatic potential in that middle, with spin–orbit coupling in the valence edge. It is the named face's, and the interface energy is the mean of that face's and the opposite one's. The interface energy is against the bulk semiconductor and the strained contact, whose strain energy is the learned potential's, at the chemical potentials given, which are in the middle of any range that is left free, and against the pure element for any added atoms. That with no reservoir has each cell at the potentials that favour it least, of those that the two crystals allow. A relaxation has settled once its forces are under 0.12 eV/Å and the next step promises under 0.03 eV, or once they are under 0.35 eV/Å and two steps have gained under 0.03 eV.", "check_against_measurements": {"summary": "This method failed its comparison with measurements on such contacts. Against 8 published barriers of cleanly laid or reacted contacts on bare 6H-SiC, it was 0.39 eV off (root mean square), and 0.18 eV too high on average. Seven more, on oxygen-covered 3C-SiC, were 0.71 eV too low. Over all 15, the difference between two contacts was 0.51 eV off, which is worse than the 0.41 eV of predicting none, and had the right sign in only 12 of 23 pairs that differ by 0.2 eV or more. Most compounds, and interface energies, are unchecked. The calculated gaps are 0.11 to 0.14 eV under the measured ones in Hara's thesis (Kyoto University). So these values are this method's, and aren't known to be a real contact's.", "properties": {}}, "notes": ["on this polar face the barrier is rough, as the potential's slope in the semiconductor's middle is followed in a straight line to the face", "every interface is clean and at 0 K; the search lets the outer 3 to 4 Å of each crystal mix, which for a reactive metal can take up most or all of the contact, as that may be only 11 Å thick", "the search is short and can miss the lowest arrangement, and the barriers have no image lowering or band bending", "the k-mesh is shifted to leave out the zone's centre, so states at a band's very edge aren't sampled; a negative barrier means that the Fermi level lies in the band, and its size is rough", "VASP supplied the band edges' small steps from the k-mesh to the true extrema, and the spin–orbit shift", "the search could add or remove outer atoms, so the element that meets the contact needn't be the one that usually ends this face"], "electron_barrier_eV": 1.34, "hole_barrier_eV": 1.57, "hse06_band_gap_eV": 2.91, "interface_energy_J_per_m2": 1.66, "interface_energy_with_no_reservoir_J_per_m2": 1.85, "values_are": "means over the cells", "cells_without_a_result": 0, "barrier_standard_error_eV": 0.19, "barrier_standard_error_is": "from the 0.27 eV by which such a contact's cells usually scatter", "chemical_potentials_against_the_elements_eV": {"Si": -0.36, "C": -0.36, "Sc": -1.1, "Zn": -0.09}, "cells": [{"contact_face": "(110)", "contact_strains_percent": [4.7, 0.5], "area_angstrom2": 65.6, "formula": "C72Sc8Si72Zn68", "electron_barrier_eV": 1.16, "hole_barrier_eV": 1.75, "interface_energy_J_per_m2": 1.74, "rough_electron_barrier_at_the_opposite_face_eV": 1.37, "k_mesh": [6, 2, 1], "largest_force_eV_per_angstrom": 0.091, "relaxation_settled": true, "thickest_mixed_layer_angstrom": 0.0, "contact_atoms": 76, "contact_atoms_over_3.6_angstrom_from_the_semiconductors": 59, "structure_from_the_learned_potential": {"lattice_angstrom": [[0.0, 5.329, 0.0], [-12.307, 0.0, 0.0], [-5.281, 0.898, 40.827]], "species": ["Zn", "Zn", "Zn", "Zn", "Zn", "Zn", "Zn", "Zn", "Zn", "Zn", "Zn", "Zn", "Zn", "Zn", "Sc", "Zn", "Sc", "Zn", "Sc", "C", "C", "C", "C", "C", "C", "C", "C", "Si", "Si", "Si", "Si", "Si", "Si", "Si", "Si", "C", "C", "C", "C", "C", "C", "C", "C", "Si", "Si", "Si", "Si", "Si", "Si", "Si", "Si", "C", "C", "C", "C", "C", "C", "C", "C", "Si", "Si", "Si", "Si", "Si", "Si", "Si", "Si", "C", "C", "C", "C", "C", "C", "C", "C", "Si", "Si", "Si", "Si", "Si", "Si", "Si", "Si", "C", "C", "C", "C", "C", "C", "C", "C", "Si", "Si", "Si", "Si", "Si", "Si", "Si", "Si", "C", "C", "C", "C", "C", "C", "C", "C", "Si", "Si", "Si", "Si", "Si", "Si", "Si", "Si", "C", "C", "C", "C", "C", "C", "C", "C", "Si", "Si", "Si", "Si", "Si", "Si", "Si", "Si", "C", "C", "C", "C", "C", "C", "C", "C", "Si", "Si", "Si", "Si", "Si", "Si", "Si", "Si", "C", "C", "C", "C", "C", "C", "C", "C", "Si", "Si", "Si", "Si", "Si", "Si", "Si", "Si", "Sc", "Zn", "Zn", "Zn", "Zn", "Zn", "Zn", "Zn", "Zn", "Zn", "Zn", "Zn", "Zn", "Zn", "Zn", "Zn", "Zn", "Sc", "Sc", "Zn", "Zn", "Zn", "Zn", "Zn", "Zn", "Zn", "Zn", "Zn", "Zn", "Zn", "Zn", "Zn", "Zn", "Zn", "Zn", "Zn", "Zn", "Zn", "Zn", "Zn", "Zn", "Zn", "Zn", "Sc", "Sc", "Zn", "Zn", "Zn", "Zn", "Zn", "Zn", "Zn", "Zn", "Zn", "Zn", "Zn", "Zn"], "cartesian_positions_angstrom": [[-11.641, 3.657, -15.511], [-5.273, 3.915, -15.438], [-11.68, 1.03, -15.441], [-5.554, 1.229, -14.917], [-3.218, 2.29, -14.48], [-1.451, 4.926, -14.496], [-9.71, 4.931, -14.368], [-7.902, 1.47, -14.106], [-7.319, 3.896, -14.091], [-10.417, 2.309, -13.714], [-0.619, 2.427, -13.724], [-3.993, 5.099, -13.644], [-2.13, 0.99, -12.409], [-2.353, 3.666, -12.398], [-4.854, 2.605, -12.16], [-8.921, 3.515, -12.247], [-11.92, 5.024, -12.137], [-9.234, 0.807, -12.043], [-6.334, 5.326, -11.892], [-4.7, 0.952, -10.457], [-1.527, 0.874, -10.437], [-3.082, 3.542, -10.434], [-10.734, 0.829, -10.42], [-6.138, 3.602, -10.422], [-12.274, 3.604, -10.416], [-7.733, 0.851, -10.356], [-9.206, 3.507, -10.265], [-12.287, 1.818, -9.893], [-3.079, 1.767, -9.825], [-1.525, 4.434, -9.8], [-4.577, 4.494, -9.8], [-6.213, 1.838, -9.746], [-10.74, 4.403, -9.707], [-9.249, 1.752, -9.695], [-7.712, 4.401, -9.687], [-12.302, 1.771, -7.934], [-3.084, 1.774, -7.914], [-4.609, 4.457, -7.898], [-1.542, 4.44, -7.896], [-6.169, 1.788, -7.864], [-10.766, 4.433, -7.829], [-9.238, 1.759, -7.822], [-7.68, 4.437, -7.82], [-1.534, 2.66, -7.28], [-0.008, 0.006, -7.26], [-4.609, 2.674, -7.263], [-3.068, 0.006, -7.257], [-10.787, 2.65, -7.23], [-6.142, 0.005, -7.234], [-7.703, 2.66, -7.204], [-9.233, 5.319, -7.2], [-9.23, -0.006, -5.32], [-10.777, 2.658, -5.337], [-6.148, 5.333, -5.344], [-7.693, 2.66, -5.325], [-3.077, 5.333, -5.358], [-4.614, 2.67, -5.361], [-0.006, 0.003, -5.356], [-1.54, 2.663, -5.368], [-10.778, 4.438, -4.72], [-0.009, 1.773, -4.723], [-7.688, 4.441, -4.713], [-9.236, 1.774, -4.712], [-4.61, 4.444, -4.724], [-6.147, 1.779, -4.719], [-1.54, 4.44, -4.731], [-3.075, 1.779, -4.73], [-10.768, 4.441, -2.831], [0.0, 1.776, -2.831], [-7.692, 4.441, -2.831], [-9.23, 1.776, -2.831], [-4.615, 4.441, -2.831], [-6.153, 1.776, -2.831], [-1.538, 4.441, -2.831], [-3.077, 1.776, -2.831], [0.0, 3.553, -2.204], [-1.538, 0.888, -2.204], [-9.23, 3.553, -2.204], [-10.768, 0.888, -2.204], [-6.153, 3.553, -2.204], [-7.692, 0.888, -2.204], [-3.077, 3.553, -2.204], [-4.615, 0.888, -2.204], [0.0, 3.553, -0.317], [-1.538, 0.888, -0.317], [-9.23, 3.553, -0.317], [-10.768, 0.888, -0.317], [-6.153, 3.553, -0.317], [-7.692, 0.888, -0.317], [-3.077, 3.553, -0.317], [-4.615, 0.888, -0.317], [-9.23, 0.0, 0.314], [-10.768, 2.664, 0.314], [-6.153, 5.329, 0.314], [-7.692, 2.664, 0.314], [-3.077, 5.329, 0.314], [-4.615, 2.664, 0.314], [0.0, 0.0, 0.314], [-1.538, 2.664, 0.314], [-9.23, 0.0, 2.206], [-10.768, 2.664, 2.206], [-6.153, 5.329, 2.206], [-7.692, 2.664, 2.206], [-3.077, 5.329, 2.206], [-4.615, 2.664, 2.206], [0.0, 0.0, 2.206], [-1.538, 2.664, 2.206], [0.0, 3.553, 2.831], [-1.538, 0.888, 2.831], [-9.23, 3.553, 2.831], [-10.768, 0.888, 2.831], [-6.153, 3.553, 2.831], [-7.692, 0.888, 2.831], [-3.077, 3.553, 2.831], [-4.615, 0.888, 2.831], [0.001, 3.55, 4.726], [-1.534, 0.892, 4.723], [-9.23, 3.55, 4.726], [-10.768, 0.881, 4.73], [-6.154, 3.556, 4.718], [-7.696, 0.892, 4.723], [-3.076, 3.556, 4.718], [-4.615, 0.892, 4.714], [-10.768, 4.43, 5.359], [0.007, 1.775, 5.357], [-7.692, 4.445, 5.345], [-9.236, 1.775, 5.358], [-4.615, 4.446, 5.338], [-6.153, 1.779, 5.339], [-1.538, 4.445, 5.344], [-3.077, 1.779, 5.339], [-4.615, 4.452, 7.223], [-3.081, 1.783, 7.223], [-6.149, 1.783, 7.224], [-1.541, 4.447, 7.231], [-7.689, 4.447, 7.233], [-12.297, 1.773, 7.261], [-10.768, 4.422, 7.262], [-9.24, 1.774, 7.261], [-7.686, 2.667, 7.847], [-1.544, 2.668, 7.846], [-4.614, 2.682, 7.854], [-6.148, 0.01, 7.86], [-3.082, 0.01, 7.86], [-12.306, 5.318, 7.873], [-9.231, 5.318, 7.874], [-10.768, 2.658, 7.925], [-1.554, 2.666, 9.719], [-7.679, 2.665, 9.719], [-4.616, 2.706, 9.743], [-6.143, 0.019, 9.755], [-3.09, 0.02, 9.755], [-12.311, 5.303, 9.764], [-9.23, 5.302, 9.765], [-10.771, 2.651, 9.91], [-3.09, 1.801, 10.37], [-6.142, 1.8, 10.37], [-1.564, 4.434, 10.379], [-7.669, 4.433, 10.38], [-0.078, 1.735, 10.404], [-9.154, 1.734, 10.405], [-4.616, 4.471, 10.439], [-10.77, 4.478, 10.489], [-10.765, 2.354, 12.602], [-8.291, 1.33, 12.719], [-0.941, 1.34, 12.715], [-1.73, 4.145, 12.725], [-7.478, 4.143, 12.726], [-5.849, 1.936, 12.786], [-3.379, 1.952, 12.791], [-4.609, 4.601, 13.022], [-10.76, 4.932, 13.106], [-8.907, 3.299, 14.52], [-0.312, 3.3, 14.525], [-2.52, 0.442, 14.54], [-6.693, 0.44, 14.543], [-5.909, 3.275, 15.011], [-9.502, 0.746, 15.039], [-3.312, 3.28, 15.023], [-12.03, 0.743, 15.03], [-4.596, 0.637, 16.496], [-10.759, 3.301, 16.63], [-1.55, 1.932, 16.452], [-7.787, 4.57, 16.467], [-7.664, 1.931, 16.455], [-1.433, 4.575, 16.473], [-3.283, 3.288, 17.706], [-9.46, 0.648, 17.749], [-5.907, 3.288, 17.688], [-12.066, 0.65, 17.748], [-6.766, 0.578, 18.562], [-0.626, 3.264, 18.614], [-2.423, 0.592, 18.58], [-8.596, 3.273, 18.605], [-4.602, 1.955, 19.438], [-10.78, 4.636, 19.483], [-4.593, 4.608, 19.439], [-10.77, 1.965, 19.508], [-8.6, 0.63, 20.342], [-2.434, 3.294, 20.385], [-0.61, 0.651, 20.397], [-6.756, 3.324, 20.344], [-5.939, 0.62, 21.135], [-12.067, 3.319, 21.249], [-3.239, 0.621, 21.136], [-9.44, 3.323, 21.182], [-4.603, 3.282, 22.425], [-10.737, 0.628, 22.471], [-1.497, 4.645, 22.542], [-7.684, 1.992, 22.429], [-7.745, 4.665, 22.479], [-1.524, 1.996, 22.524], [-3.344, 0.629, 23.67], [-9.488, 3.228, 23.773], [-5.949, 0.623, 23.692], [-12.077, 3.328, 23.949], [-6.779, 3.307, 24.516], [-0.618, 0.753, 24.604], [-2.395, 3.282, 24.653], [-8.561, 0.83, 24.588]]}, "structure_relaxed_in_r2scan": {"lattice_angstrom": [[0.0, 5.329, 0.0], [-12.307, 0.0, 0.0], [-5.306, 0.893, 40.942]], "species": ["Zn", "Zn", "Zn", "Zn", "Zn", "Zn", "Zn", "Zn", "Zn", "Zn", "Zn", "Zn", "Zn", "Zn", "Sc", "Zn", "Sc", "Zn", "Sc", "C", "C", "C", "C", "C", "C", "C", "C", "Si", "Si", "Si", "Si", "Si", "Si", "Si", "Si", "C", "C", "C", "C", "C", "C", "C", "C", "Si", "Si", "Si", "Si", "Si", "Si", "Si", "Si", "C", "C", "C", "C", "C", "C", "C", "C", "Si", "Si", "Si", "Si", "Si", "Si", "Si", "Si", "C", "C", "C", "C", "C", "C", "C", "C", "Si", "Si", "Si", "Si", "Si", "Si", "Si", "Si", "C", "C", "C", "C", "C", "C", "C", "C", "Si", "Si", "Si", "Si", "Si", "Si", "Si", "Si", "C", "C", "C", "C", "C", "C", "C", "C", "Si", "Si", "Si", "Si", "Si", "Si", "Si", "Si", "C", "C", "C", "C", "C", "C", "C", "C", "Si", "Si", "Si", "Si", "Si", "Si", "Si", "Si", "C", "C", "C", "C", "C", "C", "C", "C", "Si", "Si", "Si", "Si", "Si", "Si", "Si", "Si", "C", "C", "C", "C", "C", "C", "C", "C", "Si", "Si", "Si", "Si", "Si", "Si", "Si", "Si", "Sc", "Zn", "Zn", "Zn", "Zn", "Zn", "Zn", "Zn", "Zn", "Zn", "Zn", "Zn", "Zn", "Zn", "Zn", "Zn", "Zn", "Sc", "Sc", "Zn", "Zn", "Zn", "Zn", "Zn", "Zn", "Zn", "Zn", "Zn", "Zn", "Zn", "Zn", "Zn", "Zn", "Zn", "Zn", "Zn", "Zn", "Zn", "Zn", "Zn", "Zn", "Zn", "Zn", "Sc", "Sc", "Zn", "Zn", "Zn", "Zn", "Zn", "Zn", "Zn", "Zn", "Zn", "Zn", "Zn", "Zn"], "cartesian_positions_angstrom": [[-11.645, 3.661, -15.568], [-5.288, 3.957, -15.552], [-11.636, 1.023, -15.515], [-5.54, 1.246, -14.917], [-3.203, 2.319, -14.503], [-1.427, 4.961, -14.509], [-9.685, 4.941, -14.369], [-7.892, 1.499, -14.118], [-7.297, 3.926, -14.104], [-10.388, 2.317, -13.778], [-0.643, 2.401, -13.797], [-3.976, 5.052, -13.687], [-2.106, 0.978, -12.403], [-2.312, 3.67, -12.387], [-4.819, 2.612, -12.108], [-8.963, 3.547, -12.262], [-11.88, 4.974, -12.152], [-9.253, 0.843, -12.044], [-6.362, 5.316, -11.858], [-4.704, 0.942, -10.445], [-1.54, 0.867, -10.426], [-3.088, 3.536, -10.43], [-10.734, 0.83, -10.42], [-6.141, 3.593, -10.416], [-12.278, 3.595, -10.403], [-7.733, 0.86, -10.354], [-9.211, 3.511, -10.267], [-12.294, 1.807, -9.881], [-3.076, 1.766, -9.814], [-1.525, 4.43, -9.794], [-4.58, 4.485, -9.784], [-6.209, 1.826, -9.727], [-10.744, 4.405, -9.701], [-9.256, 1.757, -9.69], [-7.725, 4.404, -9.685], [-12.305, 1.772, -7.926], [-3.089, 1.77, -7.904], [-4.612, 4.456, -7.888], [-1.546, 4.437, -7.888], [-6.174, 1.79, -7.851], [-10.768, 4.434, -7.826], [-9.241, 1.761, -7.819], [-7.684, 4.438, -7.819], [-1.537, 2.659, -7.277], [-0.01, 0.006, -7.257], [-4.61, 2.672, -7.256], [-3.069, 0.003, -7.253], [-10.79, 2.652, -7.229], [-6.148, 0.004, -7.229], [-7.707, 2.661, -7.201], [-9.237, 5.321, -7.2], [-9.229, -0.007, -5.32], [-10.777, 2.658, -5.337], [-6.148, 5.332, -5.34], [-7.695, 2.66, -5.322], [-3.076, 5.33, -5.353], [-4.613, 2.669, -5.356], [-0.005, 0.001, -5.352], [-1.539, 2.659, -5.366], [-10.776, 4.437, -4.718], [-0.007, 1.772, -4.721], [-7.689, 4.44, -4.711], [-9.238, 1.772, -4.71], [-4.61, 4.444, -4.721], [-6.148, 1.778, -4.716], [-1.539, 4.436, -4.73], [-3.074, 1.776, -4.728], [-10.768, 4.441, -2.831], [0.0, 1.776, -2.831], [-7.692, 4.441, -2.831], [-9.23, 1.776, -2.831], [-4.615, 4.441, -2.831], [-6.153, 1.776, -2.831], [-1.538, 4.441, -2.831], [-3.077, 1.776, -2.831], [0.0, 3.553, -2.204], [-1.538, 0.888, -2.204], [-9.23, 3.553, -2.204], [-10.768, 0.888, -2.204], [-6.153, 3.553, -2.204], [-7.692, 0.888, -2.204], [-3.077, 3.553, -2.204], [-4.615, 0.888, -2.204], [0.0, 3.553, -0.317], [-1.538, 0.888, -0.317], [-9.23, 3.553, -0.317], [-10.768, 0.888, -0.317], [-6.153, 3.553, -0.317], [-7.692, 0.888, -0.317], [-3.077, 3.553, -0.317], [-4.615, 0.888, -0.317], [-9.23, 0.0, 0.314], [-10.768, 2.664, 0.314], [-6.153, 5.329, 0.314], [-7.692, 2.664, 0.314], [-3.077, 5.329, 0.314], [-4.615, 2.664, 0.314], [0.0, 0.0, 0.314], [-1.538, 2.664, 0.314], [-9.23, 0.0, 2.206], [-10.768, 2.664, 2.206], [-6.153, 5.329, 2.206], [-7.692, 2.664, 2.206], [-3.077, 5.329, 2.206], [-4.615, 2.664, 2.206], [0.0, 0.0, 2.206], [-1.538, 2.664, 2.206], [0.0, 3.553, 2.831], [-1.538, 0.888, 2.831], [-9.23, 3.553, 2.831], [-10.768, 0.888, 2.831], [-6.153, 3.553, 2.831], [-7.692, 0.888, 2.831], [-3.077, 3.553, 2.831], [-4.615, 0.888, 2.831], [-0.0, 3.55, 4.724], [-1.534, 0.892, 4.722], [-9.23, 3.55, 4.724], [-10.768, 0.882, 4.729], [-6.153, 3.557, 4.716], [-7.695, 0.892, 4.722], [-3.076, 3.557, 4.716], [-4.614, 0.893, 4.711], [-10.768, 4.429, 5.356], [0.006, 1.776, 5.357], [-7.69, 4.445, 5.344], [-9.235, 1.776, 5.356], [-4.614, 4.448, 5.338], [-6.15, 1.781, 5.339], [-1.54, 4.445, 5.345], [-3.079, 1.781, 5.339], [-4.615, 4.455, 7.22], [-3.083, 1.785, 7.221], [-6.147, 1.785, 7.22], [-1.542, 4.447, 7.231], [-7.688, 4.447, 7.23], [-12.298, 1.773, 7.26], [-10.768, 4.42, 7.26], [-9.238, 1.772, 7.259], [-7.684, 2.667, 7.846], [-1.546, 2.667, 7.847], [-4.615, 2.689, 7.856], [-6.145, 0.013, 7.863], [-3.084, 0.013, 7.864], [-12.307, 5.315, 7.872], [-9.229, 5.315, 7.872], [-10.768, 2.654, 7.921], [-1.554, 2.671, 9.719], [-7.677, 2.67, 9.717], [-4.616, 2.713, 9.747], [-6.143, 0.027, 9.759], [-3.086, 0.028, 9.76], [-12.307, 5.305, 9.76], [-9.229, 5.304, 9.76], [-10.768, 2.646, 9.938], [-3.095, 1.811, 10.379], [-6.137, 1.81, 10.377], [-1.557, 4.438, 10.386], [-7.671, 4.437, 10.384], [-0.092, 1.732, 10.4], [-9.137, 1.73, 10.4], [-4.615, 4.48, 10.449], [-10.768, 4.494, 10.491], [-10.766, 2.384, 12.543], [-8.309, 1.284, 12.727], [-0.915, 1.292, 12.729], [-1.864, 4.123, 12.703], [-7.341, 4.128, 12.7], [-5.858, 1.919, 12.767], [-3.369, 1.922, 12.773], [-4.608, 4.632, 12.992], [-10.756, 4.966, 13.078], [-8.896, 3.336, 14.463], [-0.317, 3.338, 14.47], [-2.525, 0.436, 14.534], [-6.687, 0.436, 14.534], [-5.901, 3.273, 14.987], [-9.506, 0.778, 15.02], [-3.31, 3.282, 14.993], [-12.018, 0.769, 15.012], [-4.6, 0.658, 16.499], [-10.761, 3.289, 16.586], [-1.556, 1.927, 16.442], [-7.792, 4.563, 16.452], [-7.654, 1.926, 16.442], [-1.424, 4.566, 16.46], [-3.286, 3.292, 17.687], [-9.448, 0.636, 17.73], [-5.908, 3.294, 17.667], [-12.06, 0.64, 17.714], [-6.778, 0.609, 18.565], [-0.631, 3.239, 18.61], [-2.42, 0.626, 18.576], [-8.589, 3.257, 18.598], [-4.611, 1.959, 19.446], [-10.784, 4.623, 19.469], [-4.593, 4.614, 19.418], [-10.772, 1.952, 19.494], [-8.604, 0.626, 20.372], [-2.436, 3.273, 20.404], [-0.612, 0.646, 20.42], [-6.758, 3.325, 20.375], [-5.956, 0.614, 21.135], [-12.085, 3.295, 21.244], [-3.227, 0.608, 21.132], [-9.428, 3.308, 21.18], [-4.605, 3.268, 22.428], [-10.745, 0.622, 22.474], [-1.489, 4.634, 22.566], [-7.695, 1.988, 22.478], [-7.75, 4.66, 22.528], [-1.533, 1.985, 22.565], [-3.338, 0.584, 23.703], [-9.494, 3.231, 23.826], [-5.944, 0.622, 23.722], [-12.066, 3.291, 23.974], [-6.778, 3.287, 24.572], [-0.617, 0.748, 24.661], [-2.402, 3.292, 24.7], [-8.572, 0.846, 24.673]]}}, {"contact_face": "(100)", "contact_strains_percent": [6.6, 4.7], "area_angstrom2": 49.2, "formula": "C54Sc4Si54Zn43", "electron_barrier_eV": 1.51, "hole_barrier_eV": 1.39, "interface_energy_J_per_m2": 1.57, "rough_electron_barrier_at_the_opposite_face_eV": 1.83, "k_mesh": [6, 4, 1], "largest_force_eV_per_angstrom": 0.117, "relaxation_settled": true, "thickest_mixed_layer_angstrom": 0.0, "contact_atoms": 47, "contact_atoms_over_3.6_angstrom_from_the_semiconductors": 34, "structure_from_the_learned_potential": {"lattice_angstrom": [[0.0, 5.329, 0.0], [-9.23, 0.0, 0.0], [0.495, 0.446, 38.066]], "species": ["Sc", "Zn", "Zn", "Zn", "Zn", "Zn", "Zn", "Zn", "Zn", "Zn", "Zn", "Zn", "Sc", "C", "C", "C", "C", "C", "C", "Si", "Si", "Si", "Si", "Si", "Si", "C", "C", "C", "C", "C", "C", "Si", "Si", "Si", "Si", "Si", "Si", "C", "C", "C", "C", "C", "C", "Si", "Si", "Si", "Si", "Si", "Si", "C", "C", "C", "C", "C", "C", "Si", "Si", "Si", "Si", "Si", "Si", "C", "C", "C", "C", "C", "C", "Si", "Si", "Si", "Si", "Si", "Si", "C", "C", "C", "C", "C", "C", "Si", "Si", "Si", "Si", "Si", "Si", "C", "C", "C", "C", "C", "C", "Si", "Si", "Si", "Si", "Si", "Si", "C", "C", "C", "C", "C", "C", "Si", "Si", "Si", "Si", "Si", "Si", "C", "C", "C", "C", "C", "C", "Si", "Si", "Si", "Si", "Si", "Si", "Zn", "Zn", "Zn", "Zn", "Zn", "Zn", "Zn", "Zn", "Zn", "Zn", "Zn", "Zn", "Sc", "Zn", "Zn", "Zn", "Zn", "Zn", "Zn", "Zn", "Zn", "Sc", "Zn", "Zn", "Zn", "Zn", "Zn", "Zn", "Zn", "Zn", "Zn", "Zn", "Zn", "Zn"], "cartesian_positions_angstrom": [[-1.98, 2.487, -14.734], [-5.744, 1.222, -14.361], [-0.756, 5.046, -14.346], [-3.245, -0.054, -14.383], [-5.041, 3.683, -14.151], [-7.648, 4.176, -14.12], [-8.401, 1.51, -13.798], [-4.069, 1.436, -12.499], [-6.638, 2.7, -12.372], [-0.121, 3.533, -12.37], [-2.87, 3.673, -12.376], [-1.484, 1.154, -12.343], [-6.316, -0.011, -11.809], [-4.632, 0.89, -10.447], [-6.183, 3.559, -10.414], [-3.068, 3.55, -10.374], [-1.524, 0.875, -10.359], [-0.013, 3.535, -10.354], [-7.656, 0.877, -10.355], [-9.215, 1.756, -9.798], [-4.575, 4.421, -9.798], [-1.536, 4.437, -9.786], [-3.062, 1.77, -9.798], [-6.151, 1.811, -9.735], [-7.756, 4.416, -9.723], [-4.624, 4.444, -7.893], [-3.083, 1.774, -7.887], [-9.225, 1.772, -7.873], [-1.542, 4.44, -7.871], [-6.144, 1.78, -7.854], [-7.694, 4.437, -7.845], [-1.537, 2.662, -7.254], [-3.075, 0.002, -7.252], [-6.153, 5.327, -7.241], [-0.012, 0.004, -7.236], [-4.605, 2.667, -7.242], [-7.699, 2.655, -7.231], [-6.153, 5.329, -5.345], [-7.693, 2.663, -5.338], [-3.081, 5.33, -5.349], [-4.614, 2.668, -5.345], [-0.003, -0.001, -5.338], [-1.54, 2.662, -5.348], [-7.693, 4.441, -4.723], [-0.003, 1.775, -4.722], [-4.614, 4.442, -4.722], [-6.153, 1.777, -4.723], [-1.542, 4.438, -4.726], [-3.075, 1.776, -4.725], [-7.692, 4.441, -2.831], [0.0, 1.776, -2.831], [-4.615, 4.441, -2.831], [-6.153, 1.776, -2.831], [-1.538, 4.441, -2.831], [-3.077, 1.776, -2.831], [0.0, 3.553, -2.204], [-1.538, 0.888, -2.204], [-6.153, 3.553, -2.204], [-7.692, 0.888, -2.204], [-3.077, 3.553, -2.204], [-4.615, 0.888, -2.204], [0.0, 3.553, -0.317], [-1.538, 0.888, -0.317], [-6.153, 3.553, -0.317], [-7.692, 0.888, -0.317], [-3.077, 3.553, -0.317], [-4.615, 0.888, -0.317], [-6.153, 5.329, 0.314], [-7.692, 2.664, 0.314], [-3.077, 5.329, 0.314], [-4.615, 2.664, 0.314], [0.0, 0.0, 0.314], [-1.538, 2.664, 0.314], [-6.153, 5.329, 2.206], [-7.692, 2.664, 2.206], [-3.077, 5.329, 2.206], [-4.615, 2.664, 2.206], [0.0, 0.0, 2.206], [-1.538, 2.664, 2.206], [0.0, 3.553, 2.831], [-1.538, 0.888, 2.831], [-6.153, 3.553, 2.831], [-7.692, 0.888, 2.831], [-3.077, 3.553, 2.831], [-4.615, 0.888, 2.831], [0.003, 3.554, 4.72], [-1.538, 0.889, 4.717], [-6.154, 3.552, 4.723], [-7.691, 0.888, 4.721], [-3.078, 3.555, 4.719], [-4.616, 0.89, 4.72], [-7.69, 4.442, 5.354], [-0.0, 1.777, 5.346], [-4.618, 4.443, 5.35], [-6.155, 1.774, 5.353], [-1.538, 4.441, 5.344], [-3.076, 1.778, 5.343], [-3.075, 1.779, 7.225], [-1.539, 4.441, 7.228], [-9.232, 1.777, 7.232], [-6.155, 1.775, 7.245], [-4.619, 4.446, 7.242], [-7.688, 4.443, 7.247], [-3.074, 5.334, 7.859], [-4.611, 2.664, 7.863], [-0.004, 5.33, 7.865], [-7.696, 2.663, 7.873], [-1.539, 2.666, 7.868], [-6.154, 5.334, 7.894], [-4.606, 2.661, 9.742], [-0.009, 5.329, 9.746], [-3.07, 5.335, 9.74], [-1.541, 2.66, 9.757], [-7.699, 2.663, 9.762], [-6.156, 0.01, 9.824], [-4.595, 4.431, 10.386], [-7.717, 4.435, 10.41], [-1.545, 4.439, 10.403], [-0.005, 1.766, 10.419], [-3.075, 1.77, 10.414], [-6.147, 1.818, 10.433], [-4.003, 4.41, 12.708], [-6.04, 2.557, 12.759], [-8.095, 4.383, 12.791], [-1.438, 4.095, 12.838], [-0.194, 1.708, 12.848], [-3.009, 1.764, 12.878], [-5.13, 0.683, 14.277], [-7.517, 1.608, 14.705], [-0.129, 5.308, 14.827], [-2.688, 5.394, 14.842], [-6.767, 4.021, 14.875], [-4.192, 3.086, 14.88], [-1.235, 2.741, 15.345], [-6.008, 0.338, 16.585], [-1.359, 0.117, 17.08], [-8.314, 1.496, 17.213], [-3.663, 1.525, 17.006], [-8.312, 4.152, 17.096], [-3.66, 4.204, 17.145], [-6.005, 2.916, 17.426], [-1.338, 2.702, 18.118], [-5.963, 0.207, 19.256], [-2.806, 0.259, 19.276], [-4.121, 2.824, 19.275], [0.075, 0.171, 19.341], [-7.908, 2.902, 19.372], [-1.398, 2.962, 20.526], [-6.018, 2.831, 21.255], [-3.669, 4.219, 21.415], [-8.359, 4.18, 21.625], [-3.699, 1.579, 21.504], [-8.378, 1.557, 21.575], [-1.419, 0.246, 21.475], [-6.001, 0.106, 21.941]]}, "structure_relaxed_in_r2scan": {"lattice_angstrom": [[0.0, 5.329, 0.0], [-9.23, 0.0, 0.0], [0.608, 0.409, 38.127]], "species": ["Sc", "Zn", "Zn", "Zn", "Zn", "Zn", "Zn", "Zn", "Zn", "Zn", "Zn", "Zn", "Sc", "C", "C", "C", "C", "C", "C", "Si", "Si", "Si", "Si", "Si", "Si", "C", "C", "C", "C", "C", "C", "Si", "Si", "Si", "Si", "Si", "Si", "C", "C", "C", "C", "C", "C", "Si", "Si", "Si", "Si", "Si", "Si", "C", "C", "C", "C", "C", "C", "Si", "Si", "Si", "Si", "Si", "Si", "C", "C", "C", "C", "C", "C", "Si", "Si", "Si", "Si", "Si", "Si", "C", "C", "C", "C", "C", "C", "Si", "Si", "Si", "Si", "Si", "Si", "C", "C", "C", "C", "C", "C", "Si", "Si", "Si", "Si", "Si", "Si", "C", "C", "C", "C", "C", "C", "Si", "Si", "Si", "Si", "Si", "Si", "C", "C", "C", "C", "C", "C", "Si", "Si", "Si", "Si", "Si", "Si", "Zn", "Zn", "Zn", "Zn", "Zn", "Zn", "Zn", "Zn", "Zn", "Zn", "Zn", "Zn", "Sc", "Zn", "Zn", "Zn", "Zn", "Zn", "Zn", "Zn", "Zn", "Sc", "Zn", "Zn", "Zn", "Zn", "Zn", "Zn", "Zn", "Zn", "Zn", "Zn", "Zn", "Zn"], "cartesian_positions_angstrom": [[-2.032, 2.5, -14.778], [-5.785, 1.155, -14.315], [-0.771, 5.039, -14.373], [-3.297, -0.044, -14.359], [-5.028, 3.6, -14.145], [-7.633, 4.18, -14.127], [-8.412, 1.492, -13.779], [-4.074, 1.48, -12.467], [-6.699, 2.683, -12.339], [-0.12, 3.518, -12.373], [-2.813, 3.68, -12.357], [-1.499, 1.126, -12.345], [-6.277, -0.033, -11.753], [-4.622, 0.898, -10.454], [-6.183, 3.552, -10.41], [-3.062, 3.552, -10.367], [-1.519, 0.876, -10.361], [-0.011, 3.542, -10.359], [-7.65, 0.89, -10.367], [-9.218, 1.766, -9.791], [-4.56, 4.422, -9.786], [-1.53, 4.441, -9.775], [-3.05, 1.774, -9.786], [-6.146, 1.81, -9.719], [-7.761, 4.421, -9.722], [-4.62, 4.448, -7.892], [-3.077, 1.774, -7.884], [-9.219, 1.773, -7.876], [-1.534, 4.441, -7.868], [-6.138, 1.786, -7.852], [-7.688, 4.441, -7.85], [-1.531, 2.664, -7.251], [-3.069, 0.003, -7.248], [-6.149, 5.331, -7.237], [-0.007, 0.006, -7.232], [-4.599, 2.67, -7.238], [-7.695, 2.66, -7.229], [-6.15, 5.33, -5.346], [-7.689, 2.664, -5.34], [-3.078, 5.33, -5.35], [-4.61, 2.671, -5.346], [0.002, 0.0, -5.34], [-1.536, 2.662, -5.35], [-7.691, 4.441, -4.718], [-0.0, 1.776, -4.718], [-4.612, 4.444, -4.718], [-6.15, 1.779, -4.719], [-1.538, 4.439, -4.722], [-3.073, 1.777, -4.722], [-7.692, 4.441, -2.831], [0.0, 1.776, -2.831], [-4.615, 4.441, -2.831], [-6.153, 1.776, -2.831], [-1.538, 4.441, -2.831], [-3.077, 1.776, -2.831], [0.0, 3.553, -2.204], [-1.538, 0.888, -2.204], [-6.153, 3.553, -2.204], [-7.692, 0.888, -2.204], [-3.077, 3.553, -2.204], [-4.615, 0.888, -2.204], [0.0, 3.553, -0.317], [-1.538, 0.888, -0.317], [-6.153, 3.553, -0.317], [-7.692, 0.888, -0.317], [-3.077, 3.553, -0.317], [-4.615, 0.888, -0.317], [-6.153, 5.329, 0.314], [-7.692, 2.664, 0.314], [-3.077, 5.329, 0.314], [-4.615, 2.664, 0.314], [0.0, 0.0, 0.314], [-1.538, 2.664, 0.314], [-6.153, 5.329, 2.206], [-7.692, 2.664, 2.206], [-3.077, 5.329, 2.206], [-4.615, 2.664, 2.206], [0.0, 0.0, 2.206], [-1.538, 2.664, 2.206], [0.0, 3.553, 2.831], [-1.538, 0.888, 2.831], [-6.153, 3.553, 2.831], [-7.692, 0.888, 2.831], [-3.077, 3.553, 2.831], [-4.615, 0.888, 2.831], [-0.001, 3.553, 4.723], [-1.541, 0.887, 4.719], [-6.156, 3.549, 4.725], [-7.693, 0.886, 4.722], [-3.081, 3.553, 4.722], [-4.618, 0.885, 4.722], [-7.691, 4.44, 5.349], [-0.003, 1.775, 5.342], [-4.621, 4.44, 5.349], [-6.156, 1.771, 5.348], [-1.542, 4.44, 5.342], [-3.078, 1.775, 5.341], [-3.079, 1.772, 7.23], [-1.545, 4.437, 7.232], [-9.237, 1.773, 7.232], [-6.16, 1.769, 7.246], [-4.626, 4.438, 7.249], [-7.692, 4.439, 7.249], [-3.081, 5.328, 7.858], [-4.616, 2.655, 7.859], [-0.009, 5.326, 7.858], [-7.702, 2.657, 7.866], [-1.544, 2.661, 7.863], [-6.161, 5.33, 7.891], [-4.614, 2.651, 9.75], [-0.017, 5.32, 9.75], [-3.084, 5.328, 9.757], [-1.549, 2.656, 9.764], [-7.708, 2.653, 9.759], [-6.166, 0.004, 9.846], [-4.612, 4.417, 10.374], [-7.726, 4.42, 10.402], [-1.554, 4.432, 10.392], [-0.012, 1.758, 10.406], [-3.08, 1.767, 10.417], [-6.161, 1.812, 10.425], [-3.96, 4.348, 12.704], [-6.032, 2.669, 12.719], [-8.145, 4.286, 12.769], [-1.446, 4.136, 12.827], [-0.244, 1.671, 12.806], [-2.996, 1.778, 12.866], [-5.145, 0.724, 14.112], [-7.546, 1.657, 14.64], [-0.121, 5.322, 14.798], [-2.74, 5.407, 14.851], [-6.823, 4.057, 14.871], [-4.221, 3.041, 14.904], [-1.244, 2.75, 15.348], [-5.974, 0.385, 16.518], [-1.35, 0.138, 17.084], [-8.312, 1.527, 17.192], [-3.653, 1.524, 17.04], [-8.306, 4.173, 17.089], [-3.657, 4.207, 17.164], [-5.99, 2.917, 17.537], [-1.356, 2.753, 18.116], [-5.942, 0.218, 19.224], [-2.778, 0.252, 19.302], [-3.995, 2.809, 19.307], [0.09, 0.199, 19.351], [-7.971, 2.928, 19.362], [-1.353, 2.912, 20.551], [-5.99, 2.846, 21.176], [-3.625, 4.207, 21.447], [-8.296, 4.2, 21.635], [-3.683, 1.577, 21.571], [-8.341, 1.576, 21.578], [-1.382, 0.254, 21.514], [-5.975, 0.143, 21.932]]}}], "notes_on_the_results": {"notes": ["the search could add or remove atoms at the chemical potentials given, as if from a reservoir, and the interface energy includes what that gained; had the two crystals been their only source, with pure elements left over, the same cells would give 1.85 J/m², or less if those elements reacted in turn"]}, "run_times": ["structure search with the learned potential PET-MAD, 2 runs (155 to 220 atoms): 746 to 752 s each on 16 vCPUs (AMD EPYC, Intel Xeon).", "r²SCAN relaxation in our DFT code, 2 runs (155 to 220 atoms): 121 to 379 s each on 16 vCPUs (AMD EPYC, Intel Xeon).", "r²SCAN single point in our DFT code (220 atoms): 1,969 s on 16 vCPUs (Intel Xeon).", "r²SCAN single point in our DFT code (155 atoms): 171 s on 16 vCPUs (Intel Xeon)."]}